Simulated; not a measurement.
{"formula": "Tl3CeU2Se6", "space_group": "C2/m", "property": "refractive index and optical absorption", "method": {"name": "r²SCAN+rVV10 by independent particles, moved to HSE06's gap, without excitons, local fields, phonons or spin–orbit coupling", "program": "dft", "known_error": "We have no test on magnets, and in our tests on 54 other crystals with direct gaps over 1.2 eV, it missed the refractive index measured below the gap by 3% on average."}, "notes": ["Spin–orbit coupling, which is left out, splits a partly filled f shell, and may change the gap and this spectrum markedly.", "The onsets share the error of HSE06's gap. We have no test on such magnets, and in our tests on four magnetic dioxides of actinides HSE06 missed the measured gap by 0.3 eV on average.", "The remaining notes are on the crystal's structure and ground state.", "r²SCAN leaves the 4f electron of trivalent Ce at the Fermi level, which can make an insulator a metal. A partly filled 4f shell has several states in r²SCAN, and a calculation can end in one that is up to 0.1 eV per atom above the lowest.", "A partly filled 5f shell has several states in r²SCAN, and a calculation can end in one that is up to 0.1 eV per atom above the lowest, with another gap and another ranking of the magnetic orders.", "The ground state's moments on uranium are the spins alone, without the orbital moments that spin–orbit coupling brings. The real moments on uranium, and their order, may be quite different, or they may vanish.", "r²SCAN puts the filled 5f levels of uranium too high and the empty ones too low, so the real gap may be much wider than r²SCAN's.", "With spin–orbit coupling a gap in r²SCAN+rVV10 is usually too narrow, so it needn't be nearer the real one than the gap without.", "r²SCAN+rVV10 can choose the wrong magnetic order, or give one to a crystal that really has none."], "caution": "The crystal's structure or ground state is in some doubt; see the notes after the results.", "structure": {"cell": {"a": 7.414, "b": 12.84, "c": 8.063, "beta": 107.85}, "sites": [["Tl", "2a", 0, 0, 0], ["Tl", "4g", 0, 0.3343, 0], ["Ce", "2d", 0, 0.5, 0.5], ["U", "4h", 0, 0.1671, 0.5], ["Se", "4i", 0.2326, 0, 0.7107], ["Se", "8j", 0.2395, 0.3313, 0.7125]], "relaxed_in": "r²SCAN+rVV10", "starting_structure": "a calculated one from the Alexandria database"}, "values": {"refractive_index_at_long_wavelengths": 2.89, "electronic_permittivity": 8.36, "refractive_index_at_589_nm": 2.56, "refractive_index_at_589_nm_by_polarisation": {"at 12° from a": 2.25, "at 12° from b": 2.5, "perpendicular to the ab plane": 3.01}, "birefringence_at_long_wavelengths": 0.266, "birefringence_at_589_nm": 0.76, "abbe_number": null, "onset_of_direct_absorption_at_1_per_μm_eV": 1.46, "onset_above_band_gap_eV": 0.04, "onset_of_direct_absorption_at_10_per_μm_eV": 1.62, "direct_absorption_at_589_nm_per_μm": 16, "efficiency_of_an_ideal_solar_cell_0.5_μm_thick_by_direct_absorption_percent": 31.5}, "ground_state": {"method": "r²SCAN+rVV10", "program": "dft", "energy_above_hull_meV_per_atom": 9, "magnetic_order": "antiferromagnetic"}, "notes_on_the_results": {"notes": ["Every transition is moved up by 0.79 eV, which makes the least direct gap 1.43 eV, as in HSE06. That is also its band gap, to within 0.02 eV.", "The transition across r²SCAN+rVV10's least direct gap is weak: its Kane energy 2|p|²/m is 0.02 eV, as a mean over polarisations. The first transition at that point whose mean Kane energy is 1 eV or more lies 2.92 eV higher.", "Some polarisation reaches 1 per μm at 1.43 eV, and at 1.57 eV all of them do, a spread of 0.14 eV. The first polarisation lies at 30° from a and the last nearly perpendicular to the ab plane, 89° apart.", "Up to 8 eV, the mean ε₂, smoothed by 0.1 eV, has peaks of 7.2 at 1.8 eV and 14 at 5.1 eV.", "Light of 589 nm lies above the direct gap, so the index there is the real part of a complex one, which we haven't tested and which can change fast with the wavelength. The mean index doesn't rise from 656 nm to 486, where it is 2.63 and 2.55, so it has no Abbe number.", "Sunlight (AM1.5G) offers 32.1 mA/cm² above the band gap of 1.42 eV, of which a film 500 nm thick on a mirror, with no reflection at its front, absorbs 30.5. With only the radiative loss of a perfect absorber with that gap, a film's efficiency would be 31.5%. That is as uncertain as the absorption near the edge.", "The shift exceeds the gap that it corrects, so the strength of the absorption near the edge is uncertain. Where that absorption is strong, the index is uncertain too, even at long wavelengths. In a magnet one shift for all transitions is crude, and those within an ion's own shell, which colour many such crystals, are missing. Its magnetic order, with its orbitals, has less symmetry than the given structure, and so adds to any difference between polarisations. Domains, or warmth, would average that part out. With Tl and uranium, spin–orbit coupling could lower the edge by anything from almost nothing to about 1.2 eV, and no value from this spectrum is corrected for that. If p, d or f levels of Tl and uranium form a band edge, spin–orbit coupling mixes them, which can brighten a weak or forbidden transition, though not one that parity forbids, and can shrink the spread between polarisations. r²SCAN+rVV10 misplaces the f levels of Ce and uranium, so the transitions from or to them are unreliable.", "The remaining notes are on the crystal's structure and ground state.", "The ground state's band edges weren't searched for again with spin–orbit coupling, so its gap with that may be too wide."]}, "run_times": {"this_property": ["HSE06 single point with band energies, with its SCF unconverged, 2 runs (24 atoms, 12 k-points, bands at 8 k-points, spin-polarised): 4.2 to 7.4 min each on 32 vCPUs (Intel Xeon).", "PBEsol+U single point, with its SCF unconverged (24 atoms, 4 k-points, spin-polarised): 15 min on 4 vCPUs (Intel Xeon).", "PBEsol+U single point, 2 runs (24 atoms, 4 k-points, spin-polarised): 41 s to 15 min each on 4 vCPUs (Intel Xeon).", "PBEsol+U search for the lowest filling of the orbitals (24 atoms, 4 k-points, spin-polarised, light settings): 8.4 min on 4 vCPUs (Intel Xeon).", "HSE06 single point with band energies (24 atoms, 12 k-points, bands at 8 k-points, spin-polarised): 44 min on 32 vCPUs (Intel Xeon).", "r²SCAN+rVV10 single point with independent-particle optics, with its SCF unconverged, 4 runs (24 atoms, 72 k-points, spin-polarised): from 9.6 min (1 k-point for the optics, 110 empty bands) to 22 min (200 empty bands) on 16 vCPUs, summing to 59 min.", "r²SCAN+rVV10 single point with independent-particle optics, 2 runs (24 atoms, 72 k-points, spin-polarised): 33 min (1 k-point for the optics, 110 empty bands) and 2.2 h (200 empty bands, k·p interpolation between the k-points) on 32 vCPUs (Intel Xeon).", "Together these used 137 vCPU-hours."]}}